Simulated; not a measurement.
{"formula": "LaIBr", "space_group": "Cmcm", "property": "relaxed structure and formation energy", "method": {"name": "r²SCAN+rVV10", "program": "dft", "known_error": "On layered crystals in our tests, it missed measured formation enthalpies by 0.08 eV per atom and volumes by 1.9% on average. Its competing phases and elements may have used any of our builds. Put on one zero, their energies agreed within 0.13 meV per atom in nine of ten, but about one magnetic run in fifty ended in another state."}, "notes": ["The values with spin–orbit coupling rest on a further run, with no atom moved. All the others leave it out.", "The hull is built from a list of measured and predicted phases of these elements, in the same method. Most of those were relaxed by a learned potential and then loosely by DFT, which in a few left the potential's cell as it was.", "The states at the Fermi level are averaged over about 0.1 eV."], "caution": "Some of these results are doubtful; see the notes after them.", "structure": {"cell": {"a": 5.38, "b": 13.815, "c": 5.404}, "sites": [["La", "4c", 0, 0.2498, 0.25], ["I", "4c", 0, 0.6071, 0.25], ["Br", "4c", 0, 0.8712, 0.25]], "relaxed_in": "r²SCAN+rVV10", "before_relaxation": {"source": "a calculated one from the Alexandria database", "space_group": "P2_1/m", "cell": {"a": 5.413, "b": 5.415, "c": 8.232, "beta": 108.52}, "sites": [["La", "2e", 0.2501, 0.25, 0.0002], ["I", "2e", 0.8745, 0.25, 0.2578], ["Br", "2e", 0.6484, 0.25, 0.7895]]}}, "values": {"formation_energy_eV_per_atom": -1.844, "energy_above_hull_meV_per_atom": 23, "cohesive_energy_eV_per_atom": 4.23, "band_gap_eV": 0.0, "states_at_fermi_level_per_eV_per_atom": 0.34, "unenhanced_sommerfeld_coefficient_mJ_per_K2_per_mol_of_atoms": 0.79, "density_g_per_cm3": 5.72, "volume_Å3_per_atom": 33.47, "magnetic_order": "none", "list_of_orders": [{"order": "parallel spins", "energy_meV_per_magnetic_atom": -10.1}, {"order": "another order", "energy_meV_per_magnetic_atom": -7.4}, {"order": "no moments", "energy_meV_per_magnetic_atom": 0}], "formation_energy_with_spin_orbit_eV_per_atom": -1.834, "band_gap_with_spin_orbit_eV": 0.0, "states_at_fermi_level_with_spin_orbit_per_eV_per_atom": 0.33, "dimensions_of_bonding": 2, "is_polar": false, "nearest_neighbours_Å": {"La–Br": 3.17, "La–I": 3.34}, "neighbours": {"La": "4 Br (2 at 3.17 and 2 at 3.18 Å), 4 I (2 at 3.34 and 2 at 3.35 Å) and 4 La at 3.81 Å [LaBr₄I₄ cube]", "I": "4 La (2 at 3.34 and 2 at 3.35 Å)", "Br": "4 La (2 at 3.17 and 2 at 3.18 Å)"}, "lowest_mixture_of_other_formulas": [{"formula": "La2Br5", "space_group": "P2_1/m", "share_of_atoms": 0.467, "formation_energy_eV_per_atom": -2.213, "structure_is_from": "the Materials Project"}, {"formula": "LaI2", "space_group": "P6_3/mmc", "share_of_atoms": 0.4, "formation_energy_eV_per_atom": -1.654, "structure_is_by_analogy": true}, {"formula": "LaI", "space_group": "P6_3/mmc", "share_of_atoms": 0.133, "formation_energy_eV_per_atom": -1.293, "structure_is_from": "the Materials Project"}], "energy_above_that_mixture_meV_per_atom": 23}, "notes_on_the_results": {"notes": ["DFT reaches this structure both by itself and after a learned potential has taken the relaxation's first steps. No distortion of lower symmetry was looked for, except any that an order of spins or orbitals brings, so the crystal may be unstable against one.", "The crystal's relaxation began in space group P2_1/m with 6 atoms in the primitive cell, and ended within 0.03 Å of the higher symmetry of space group Cmcm.", "Through its 4 I and 4 Br, La shares faces with 4 La, and edges with 4 La.", "The strongest bonds, judged by their lengths, form layers, and the shortest contact between those is I–I at 4.01 Å.", "The formation energy is relative to double hcp La, solid I₂ and solid Br₂.", "The LaI₂ in the mixture lies 9 meV per atom below a measured form, which is in space group I4/mmm (COD 1529708).", "No other structure of this formula was found to lie lower.", "This is the lowest state found from eight collinear starts. The list's distances and energies, per La, are from rougher runs with fewer k-points, on the structure relaxed from parallel spins. With the two compared states relaxed and with the full k-points, the lowest of them loses its moments."]}, "run_times": {"relaxation_and_ground_state": ["The learned potential PET-MAD, first guess at the structure, which DFT may not use (6 atoms): 17 s on 4 vCPUs (AMD EPYC).", "r²SCAN+rVV10 single point, 9 runs (6 atoms): from 8 s (96 k-points, light settings) to 22 s (36 k-points, spin-polarised) on 4 vCPUs, summing to 2.1 min.", "r²SCAN+rVV10 single point, 4 runs (12 atoms, spin-polarised, light settings): from 6 s to 7 s (both of those: 48 k-points) on 16 vCPUs (AMD EPYC), summing to 25 s.", "r²SCAN+rVV10 relaxation, 12 runs: from 9 s (6 atoms, 72 k-points, spin-polarised, 6 steps) to 38 s (12 atoms, 240 k-points, spin-polarised, 2 steps) on 16 vCPUs, summing to 5.1 min.", "r²SCAN+rVV10 relaxation (6 atoms, 72 k-points, 2 steps): 18 s on 4 vCPUs (Intel Xeon).", "r²SCAN+rVV10 single point with band energies (6 atoms, 216 k-points, bands at 340 k-points): 8 s on 16 vCPUs (AMD EPYC).", "r²SCAN+rVV10 single point with density of states (6 atoms, 96 k-points, 768-point k-mesh for the density of states): 6 s on 16 vCPUs (AMD EPYC).", "r²SCAN+rVV10+SOC single point with density of states (6 atoms, 96 k-points, 768-point k-mesh for the density of states): 16 s on 16 vCPUs (AMD EPYC).", "Together these used 1.8 vCPU-hours."]}}